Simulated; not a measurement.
{"formula": "LaAl2", "space_group": "Fd-3m", "property": "the bulk modulus, at the volume where the RPA's energy is least", "method": {"name": "the RPA on the bulk modulus, starting from the crystal as relaxed in r²SCAN", "program": "our DFT code", "by_quantity": ["bulk modulus: RPA"], "in_general": "Exact exchange plus correlation in the random-phase approximation (RPA), on r²SCAN's orbitals (usually PBEsol's with Na), at five volumes, without vibrations. The ground state's method gives the curve's shape. Against measurements listed by Goldzak et al. (2022) and Levämäki et al. (2014), it missed on average by 2% for seven simple insulators, 4% for ten nonmagnetic transition metals and 7% for five soft metals. r²SCAN missed by 3, 8 and 6%. VASP gives the exchange and correlation energies, or our DFT code for a soft metal, and the other repeats them only in a separate check. Our own scripts choose the cells, combine and extrapolate the runs, and fit the curve.", "caveats": ["The error is judged from the energies' scatter and their changes with the settings, and from the error of the volume, on which a modulus depends steeply. It leaves out the RPA's own error."]}, "notes": ["Our DFT code calculated the energy by the RPA, with exact exchange, on r²SCAN's orbitals, at 18.36, 20.29, 22.42, 24.78 and 27.38 Å³ per atom.", "The error is judged from the energies' scatter and their changes with the settings, and from the error of the volume, on which a modulus depends steeply. It leaves out the RPA's own error. The calculations went as far as 64 k-points, with reduced cutoffs on the finest mesh."], "structure": {"origin_choice": 2, "cell": {"a": 8.134}, "sites": [["La", "8a", 0.125, 0.125, 0.125], ["Al", "16d", 0.5, 0.5, 0.5]], "relaxed_in": "r²SCAN", "starting_structure": "a calculated one from the Materials Project"}, "values": {"bulk_modulus_by_the_RPA_in_GPa": 74}, "notes_on_the_results": {"notes": ["Bulk modulus by the RPA: 74 ± 3 GPa, at zero pressure and without vibrations. That is at 22.42 Å³ per atom, where its energy is least.", "From the same cells r²SCAN gives 70 GPa, at its own 22.42 Å³ per atom.", "At those volumes the RPA's energy lies 231, 54, 0, 48 and 181 meV per atom above the lowest of them, and r²SCAN's figures are 220, 52, 0, 47 and 174.", "r²SCAN's curve is scaled and tilted to fit the RPA's energies, which scatter about it by 0.2 meV per atom. The symmetry is kept, so nothing here tests whether the crystal is stable."], "on_the_method": {"uncertainty_of_the_calculation": {"bulk modulus": "2.7 GPa"}}}, "run_times": {"this_calculation": ["Our DFT code, r²SCAN relaxation in a fixed cell, 5 runs (6 atoms, 9×9×9 k-mesh, 1 step): 5 s each on 4 vCPUs (AMD EPYC), summing to 25 s.", "Our DFT code, RPA@r²SCAN total energy at reduced cutoffs with its ground state, 10 runs (6 atoms, 200 eV response cutoff): from 2.4 min (3×3×3 k-mesh, 276 empty bands) to 22 min (4×4×4 k-mesh, 305 empty bands) on 16 vCPUs, summing to 93 min.", "Our DFT code, r²SCAN single point, 5 runs (6 atoms, 800 eV cutoff): from 5 s (11×11×11 k-mesh) to 12 s (13×13×13 k-mesh) on 4 vCPUs (AMD EPYC), summing to 43 s.", "Our DFT code, RPA@r²SCAN total energy with its ground state, 3 runs (6 atoms, 3×3×3 k-mesh, 400 eV response cutoff): from 4.5 min (782 empty bands) to 5.6 min (707 empty bands) on 16 vCPUs, summing to 15 min.", "Our DFT code, RPA@r²SCAN total energy with its ground state, 2 runs (6 atoms, 3×3×3 k-mesh, 400 eV response cutoff): 9.5 min (1,055 empty bands) and 22 min (955 empty bands) on 32 vCPUs.", "Together these used 46 vCPU-hours."]}}